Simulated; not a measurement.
{"formula": "CaPd3Al2", "space_group": "P6/mmm", "property": "Bader charges", "method": {"name": "r²SCAN, with Bader's analysis of the density", "program": "our DFT code", "known_error": "In our tests on over 100 crystals, our DFT code's and VASP's mean charges of an element differed by 0.01 e in the median, and by about 0.3 e at most, in perchlorates, where our DFT code's match a calculation with all the electrons."}, "notes": ["A Bader charge is not an oxidation state: in a salt it's usually smaller, and in an alloy it also counts how the atoms share the space.", "Our own script averages the atoms' charges, and gives any maximum of the density on a bond between two like atoms of a non-metal or metalloid to those atoms.", "Electrons between the atoms, as in an electride, count as an atom's unless the density has a maximum there."], "values": {"mean_charges_e": {"Ca": 1.44, "Pd": -1.55, "Al": 1.61}, "mean_basin_volumes_Å3": {"Ca": 14.3, "Pd": 25.1, "Al": 8.4}}, "structure": {"cell": {"a": 5.612, "c": 3.902}, "sites": [["Ca", "1a", 0, 0, 0], ["Pd", "3g", 0.5, 0, 0.5], ["Al", "2c", "1/3", "2/3", 0]], "relaxed_in": "r²SCAN", "starting_structure": "a calculated one from the Open Quantum Materials Database"}, "ground_state": {"method": "r²SCAN", "program": "our DFT code", "energy_above_hull_meV_per_atom": 16, "magnetic_order": "none"}, "notes_on_the_results": {"notes": ["The remaining notes are on the crystal's structure and ground state.", "The crystal lies 16 meV per atom above another structure of this formula, one from our own calculations in space group Imma."]}, "run_times": {"this_property": ["Our DFT code, r²SCAN single point with Bader charges (6 atoms, 1,053 k-points): 19 s on 4 vCPUs (AMD EPYC)."]}}